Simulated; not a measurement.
{"formula": "TiO2", "space_group": "I4/m", "property": "electric field gradients and quadrupole couplings", "method": {"name": "r²SCAN", "program": "dft", "known_error": "In our tests on 74 crystals, 83 quadrupole couplings of various elements lay typically 10% from the measured ones, and within 25% four times in five, though small ones can be far off."}, "notes": ["The gradients are for atoms at rest. Vzz is the tensor's principal value of largest size. A coupling is the size of eQVzz/h, for the isotope's tabulated quadrupole moment Q (Stone, IAEA, INDC(NDS)-0833, 2021). A site's number counts its element's sites in the structure's order.", "The remaining notes are on the crystal's structure and ground state.", "In a wide-gap oxide of Ti, V, Nb, Ta, Mo or W, the gap in r²SCAN is typically 0 to 15% below the measured edge of absorption, by our tests."], "caution": "Some of these results are doubtful; see the notes after them.", "values": {"sites": {"Ti": {"Vzz_1e21_V_per_m2": -2.49, "asymmetry": 0.93, "Vzz_axis": "along c", "isotope": "49Ti", "quadrupole_coupling_size_MHz": 14.9, "highest_NQR_line_MHz": 2.89}, "O1": {"Vzz_1e21_V_per_m2": -2.12, "asymmetry": 0.03, "isotope": "17O", "quadrupole_coupling_size_MHz": 1.31, "highest_NQR_line_MHz": 0.394}, "O2": {"Vzz_1e21_V_per_m2": 0.86, "asymmetry": 0.18, "isotope": "17O", "quadrupole_coupling_size_MHz": 0.53, "highest_NQR_line_MHz": 0.158}}}, "measured": ["Measured on TiO2 (P42/mnm): field gradient asymmetry 0.19 (for Ti, at room temperature, by nuclear magnetic resonance, on a powder).", "Measured on TiO2 (I41/amd): quadrupole coupling 4.79 MHz (for Ti, for ⁴⁹Ti, at room temperature, by nuclear magnetic resonance, on a powder)."], "structure": {"cell": {"a": 10.196, "c": 2.959}, "sites": [["Ti", "8h", 0.1413, 0.325, 0], ["O", "8h", 0.0419, 0.6632, 0], ["O", "8h", 0.291, 0.6561, 0]], "relaxed_in": "r²SCAN", "starting_structure": "a calculated one from the Open Quantum Materials Database"}, "ground_state": {"method": "r²SCAN", "program": "dft", "energy_above_hull_meV_per_atom": 65, "magnetic_order": "none"}, "notes_on_the_results": {"notes": ["Where the asymmetry is near 1, Vzz's sign and axis say little.", "The remaining notes are on the crystal's structure and ground state.", "The crystal lies 65 meV per atom above another structure of this formula, a measured one (COD 7206075) in space group I4_1/amd.", "Another structure of this formula, a measured one (COD 9001681) in space group P4_2/mnm, lies 51 meV per atom below the crystal."]}, "run_times": {"this_property": ["r²SCAN single point with electric field gradients (12 atoms, 324 k-points): 13 s on 4 vCPUs (Intel Xeon)."]}}